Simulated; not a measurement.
{"formula": "Sc3AlO6", "space_group": "R-3", "property": "electronic permittivity and Born charges", "method": {"name": "HSE06 perturbation theory, with the ions held, on the structure from r²SCAN", "program": "dft", "known_error": "In our tests of HSE06 on 19 crystals without moments, the electronic permittivity was typically 2% from the measured one, and at worst 35% too low."}, "notes": ["The indices and the reflectance, at normal incidence, hold well below the gap and above the vibrations, and the polarisability is by Clausius and Mossotti's relation. A single permittivity is a mean over directions, and the single index and the reflectance follow from the mean electronic permittivity. The principal indices are listed lowest first, and the birefringence is their spread.", "Tensors have x along a and y in the plane of a and b, and a Born tensor is that of the atom at its site's listed position, with a row for each direction of the field. An element's sites are numbered in the structure's order.", "The structure's stability wasn't tested in HSE06.", "The remaining notes are on the crystal's structure and ground state.", "The gap in r²SCAN is typically 20 to 30% too narrow, by our tests."], "values": {"electronic_permittivity": 3.74, "refractive_index": 1.93, "principal_refractive_indices": [1.925, 1.939, 1.939], "birefringence": 0.014, "reflectance_below_the_gap": 0.101, "electronic_polarisability_Å3_per_formula_unit": 12.5, "electronic_permittivity_tensor": [[3.76, 0, 0], [0, 3.76, 0], [0, 0, 3.71]], "born_charges_e": [{"site": "Sc", "mean": 3.58, "tensor": [[3.91, 0.07, 0.1], [0.07, 3.34, 0.13], [0.18, -0.2, 3.51]]}, {"site": "Al1", "mean": 3.07, "tensor": [[2.88, -0.04, 0], [0.04, 2.88, 0], [0, 0, 3.45]]}, {"site": "Al2", "mean": 3.16, "tensor": [[3.39, 0.14, 0], [-0.14, 3.39, 0], [0, 0, 2.69]]}, {"site": "O1", "mean": -2.33, "tensor": [[-2.59, 0.02, -0.05], [-0.01, -2.62, 0.12], [-0.1, 0.09, -1.77]]}, {"site": "O2", "mean": -2.3, "tensor": [[-2.11, -0.15, 0], [-0.09, -2.02, 0.17], [0.07, 0.23, -2.76]]}]}, "structure": {"cell": {"a": 8.681, "c": 10.099}, "sites": [["Sc", "18f", 0.0422, 0.268, 0.205], ["Al", "3a", 0, 0, 0], ["Al", "3b", 0, 0, 0.5], ["O", "18f", 0.0269, 0.1845, 0.8843], ["O", "18f", 0.0263, 0.202, 0.4011]], "relaxed_in": "r²SCAN", "starting_structure": "a calculated one from the Alexandria database"}, "ground_state": {"method": "r²SCAN", "program": "dft", "energy_above_hull_meV_per_atom": 0, "magnetic_order": "none"}, "run_times": {"this_property": ["HSE06 single point (20 atoms, 3×3×3 k-mesh): 21 s on 16 vCPUs (AMD EPYC).", "HSE06 DFPT permittivity and Born charges with their ground state (20 atoms, 3×3×3 k-mesh): 2.7 min on 16 vCPUs (AMD EPYC).", "Together these used 49 vCPU-minutes."]}}